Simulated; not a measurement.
{"formula": "C15H22AlNO", "space_group": "P-1", "property": "effective masses", "method": {"name": "r²SCAN+rVV10 without spin–orbit coupling or phonons, as the bare bands' conductivity masses, averaged over each edge's carriers at 300 K", "program": "The DFT code and BoltzTraP2 26.3.1"}, "notes": ["A carrier's mass is the harmonic mean over directions.", "The distance to the next band is the least at one k-point, among the states within 0.1 eV of the edge.", "Values are capped at 50 mₑ. A heavier mass is only rough, and the interpolation's noise can make it far too light.", "Coordinates of k are in the reciprocal axes of the conventional cell.", "The remaining notes are on the crystal's structure and ground state.", "In a crystal of molecules, the gap in r²SCAN+rVV10 was typically 35 to 45% narrower than by G₀W₀ in our tests."], "caution": "Some of these results are doubtful; see the notes after them.", "structure": {"cell": {"a": 7.658, "b": 7.877, "c": 12.502, "alpha": 71.16, "beta": 86.02, "gamma": 82.74}, "sites": [["N", "2i", 0.2462, 0.4795, 0.4999], ["H", "2i", -0.0241, 0.7443, 0.8422], ["H", "2i", 0.0582, 0.0185, 0.2016], ["H", "2i", 0.0348, 0.2089, 0.5589], ["H", "2i", 0.0665, 0.8714, 0.7118], ["H", "2i", 0.0671, 0.3987, 0.9318], ["H", "2i", 0.1125, 0.1312, 0.4436], ["H", "2i", 0.0991, 0.2712, 0.7333], ["H", "2i", 0.1599, 0.3662, 0.2728], ["H", "2i", 0.1813, 0.5501, 0.7413], ["H", "2i", 0.21, 0.1051, 0.0374], ["H", "2i", 0.2338, 0.789, 0.5637], ["H", "2i", 0.255, 0.1178, 0.5524], ["H", "2i", 0.2697, 0.4598, 0.9616], ["H", "2i", 0.3286, 0.2331, 0.7029], ["H", "2i", 0.3445, 0.8501, 0.2894], ["H", "2i", 0.3987, 0.4547, 0.7789], ["H", "2i", 0.4207, 0.1647, 0.9749], ["H", "2i", 0.4128, 0.8633, 0.4701], ["H", "2i", 0.4394, 0.6579, 0.5845], ["H", "2i", 0.4095, 0.1196, 0.1773], ["H", "2i", 0.4784, 0.8518, 0.7124], ["H", "2i", 0.5265, 0.6693, 0.8352], ["Al", "2i", 0.2554, 0.8722, 0.876], ["C", "2i", 0.0396, 0.8667, 0.7999], ["C", "2i", 0.1465, 0.2001, 0.5009], ["C", "2i", 0.1978, 0.4483, 0.3201], ["C", "2i", 0.1977, 0.3842, 0.4376], ["C", "2i", 0.21, 0.3816, 0.9188], ["C", "2i", 0.2309, 0.2647, 0.7631], ["C", "2i", 0.2502, 0.6196, 0.2636], ["C", "2i", 0.2504, 0.6926, 0.144], ["C", "2i", 0.2497, 0.759, 0.041], ["C", "2i", 0.2604, 0.4309, 0.7928], ["C", "2i", 0.2789, 0.1843, 0.9626], ["C", "2i", 0.2986, 0.6426, 0.4466], ["C", "2i", 0.3026, 0.7173, 0.3295], ["C", "2i", 0.3502, 0.7444, 0.5198], ["C", "2i", 0.4836, 0.8145, 0.8047], ["O", "2i", 0.2469, 0.1159, 0.8705]], "relaxed_in": "r²SCAN+rVV10", "starting_structure": "a measured one from the Crystallography Open Database"}, "values": {"electron_mass_mₑ": 2.5, "electron_masses_by_direction_mₑ": {"at 7° from the normal to the ab plane": 1.5, "at 4° from the normal to the bc plane": 2.1, "at 2° from b": 16}, "electron_density_of_states_mass_mₑ": 3.2, "effective_density_of_conduction_states_at_300_K_per_cm3": 1.4e+20, "conduction_bottom_at": "zone-boundary point k = (0, 0, 0.5)", "distance_to_the_next_conduction_band_eV": 0.37, "hole_mass_mₑ": 8.9, "hole_masses_by_direction_mₑ": {"at 2° from a": 3.3, "normal to the ab plane": 37, "at 6° from b": "over 50"}, "hole_density_of_states_mass_mₑ": 8.2, "effective_density_of_valence_states_at_300_K_per_cm3": 5.9e+20, "valence_top_at": "Γ", "distance_to_the_next_valence_band_eV": 0.05}, "ground_state": {"method": "r²SCAN+rVV10", "program": "dft", "energy_above_hull_meV_per_atom": 244, "magnetic_order": "none"}, "notes_on_the_results": {"notes": ["Holes, whose edge lies at Γ: 3.33 mₑ at 2° from a, 37.4 normal to the ab plane and 99 at 6° from b, with a harmonic mean of 8.90. Their density-of-states mass, with all bands and valleys, is 8.20 mₑ. At the edge's own wavevector, the next band lies 0.09 eV lower. Among the states within 0.1 eV of the edge, that vertical distance falls to about 0.05 eV.", "The remaining notes are on the crystal's structure and ground state.", "Its volume ends 7% smaller than in the measured structure from which it began. The calculation leaves out thermal and zero-point expansion."], "on_the_method": {"known_error": "We have no test on crystals of molecules or on bands as narrow as its holes', whose masses depend strongly on the functional, and whose real carriers often hop as small polarons."}}, "run_times": {"this_property": ["r²SCAN+rVV10 single point with band energies, 5 runs (80 atoms, 18 k-points): from 23 s (bands at 46 k-points) to 48 s (bands at 320 k-points) on 16 vCPUs (AMD EPYC), summing to 3.4 min.", "BoltzTraP2, band interpolation and Boltzmann transport (80 atoms, 7 bands, 550 irreducible k-points): 6 s on 4 vCPUs (AMD EPYC).", "Together these used 55 vCPU-minutes."]}}